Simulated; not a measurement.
{"formula": "U3Ga5", "space_group": "Cmcm", "property": "Bader charges", "method": {"name": "r²SCAN, with Bader's analysis of the density", "program": "our DFT code", "known_error": "In our tests on over 100 crystals, our DFT code's and VASP's mean charges of an element differed by 0.01 e in the median, and by about 0.3 e at most, in perchlorates, where our DFT code's match a calculation with all the electrons."}, "notes": ["Sites are numbered by element in the order of the structure's list, and are given only where an element's atoms differ by 0.05 e or more.", "A Bader charge is not an oxidation state: in a salt it's usually smaller, and in an alloy it also counts how the atoms share the space.", "Our own script averages the atoms' charges, and gives any maximum of the density on a bond between two like atoms of a non-metal or metalloid to those atoms.", "Electrons between the atoms, as in an electride, count as an atom's unless the density has a maximum there.", "The values leave out spin–orbit coupling.", "The remaining notes are on the crystal's structure and ground state.", "A partly filled 5f shell has several states in r²SCAN, and a calculation can end in one that is up to 0.1 eV per atom above the lowest, with another gap and another ranking of the magnetic orders. In our tests, r²SCAN's volumes for metals with moments on uranium ran from 4% too small to 7% too large.", "DFT can miss strong correlation in the 5f bands of uranium, so the real states at the Fermi level may be quite different.", "r²SCAN can give a metal moments that are too large, or that the real one lacks, and can choose the wrong order."], "caution": "The crystal's structure or ground state is in some doubt; see the notes after the results.", "values": {"mean_charges_e": {"U": 1.19, "Ga": -0.72}, "charges_of_unlike_sites_e": {"U1": 1.11, "U2": 1.23, "Ga1": -0.56, "Ga2": -0.73, "Ga3": -0.78}, "mean_basin_volumes_Å3": {"U": 23.3, "Ga": 20.3}}, "structure": {"cell": {"a": 9.383, "b": 7.833, "c": 9.319}, "sites": [["U", "4c", 0, 0.1131, 0.25], ["U", "8e", 0.2816, 0, 0], ["Ga", "4c", 0, 0.5103, 0.25], ["Ga", "8f", 0, 0.2168, 0.5574], ["Ga", "8g", 0.2068, 0.7699, 0.25]], "relaxed_in": "r²SCAN", "starting_structure": "a calculated one from the Materials Project"}, "ground_state": {"method": "r²SCAN", "program": "our DFT code", "energy_above_hull_meV_per_atom": 34, "magnetic_order": "antiferromagnetic"}, "notes_on_the_results": {"notes": ["The remaining notes are on the crystal's structure and ground state.", "The ground state's moments on uranium are the spins alone, without the orbital moments that spin–orbit coupling brings. The real moments on uranium, and their order, may be quite different, and in many such metals they vanish."]}, "run_times": {"this_property": ["Our DFT code, r²SCAN single point with Bader charges (32 atoms, 128 k-points, spin-polarised): 4.3 min on 16 vCPUs (AMD EPYC)."]}}